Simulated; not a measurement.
{"formula": "KTlRuF6", "space_group": "I-4m2", "property": "band gap and magnetic moments under pressure", "method": {"name": "r²SCAN, from cells of slightly less and more volume with the shape and atoms relaxed, at 0 K", "program": "dft", "known_error": "In our tests of r²SCAN on nine mostly stiff crystals without moments, the gap's dE/d ln V was on average 1.0 eV from the measured one and its dE/dP 7 meV per GPa, though a soft crystal's error per GPa can be many times that, and those tests say nothing of a magnet's slopes."}, "notes": ["The slopes leave out spin–orbit coupling, which can change them.", "The remaining notes are on the crystal's structure and ground state.", "The magnetic orders were compared without spin–orbit coupling, which is strong on Ru, and can change which is lowest.", "r²SCAN can choose the wrong magnetic order, or give one to a crystal that really has none."], "caution": "Some of these results are doubtful; see the notes after them.", "structure": {"cell": {"a": 6.125, "c": 8.001}, "sites": [["K", "2a", 0, 0, 0], ["Tl", "2b", 0, 0, 0.5], ["Ru", "2c", 0, 0.5, 0.25], ["F", "4f", 0, 0.5, 0.0146], ["F", "8h", 0.2249, 0.7249, 0.25]], "relaxed_in": "r²SCAN", "starting_structure": "a calculated one, made by putting other elements into a structure from the Materials Project or the Crystallography Open Database and relaxing it with the learned potential PET-OMat"}, "values": {"gap_slope_with_pressure_meV_per_GPa": -5.7, "gap_slope_with_log_volume_eV": 0.13, "least_direct_gap_slope_with_log_volume_eV": 0.09, "log_moment_slope_with_log_volume": 0.02, "hydrostatic_bulk_modulus_GPa": 22.2}, "ground_state": {"method": "r²SCAN", "program": "dft", "energy_above_hull_meV_per_atom": 23, "band_gap_eV": 0.73, "band_gap_with_spin_orbit_eV": 0.65, "magnetic_order": "antiferromagnetic"}, "notes_on_the_results": {"notes": ["With 2% less and more volume (steps of 0.02 in ln V), and the shape and atoms relaxed, in the same magnetic order, the pressure changes by +0.47 and −0.42 GPa, which is a bulk modulus of 22.2 GPa. Each 1% of volume changes a by 0.32% and c by 0.35%.", "The r²SCAN gap changes by −3 meV when squeezed and by +2 meV when stretched, so dE/d ln V is 0.13 eV and dE/dP is −5.7 meV per GPa.", "The least direct gap changes by −2 meV when squeezed and by +1 meV when stretched, so its dE/d ln V is 0.09 eV and its dE/dP is −3.9 meV per GPa.", "The integral of the spin density's size, which is 0.24 μB per atom, changes by −0.04% when squeezed and by +0.03% when stretched, so d ln m/d ln V is 0.02.", "A slope of under 1 eV in the volume is within the method's error, so even its sign is unsure.", "The remaining notes are on the crystal's structure and ground state.", "The crystal's relaxation began in space group F-43m with 9 atoms in the primitive cell, and didn't keep that symmetry.", "Without a U, the gap in r²SCAN of a compound with moments on an open d shell can be several times too narrow."]}, "run_times": {"this_property": ["r²SCAN relaxation in a fixed cell, 7 runs (18 atoms, 150 k-points, spin-polarised): from 16 s (4 steps) to 34 s (1 step) on 16 vCPUs, summing to 2.9 min.", "r²SCAN single point with band energies, 3 runs (18 atoms, 150 k-points, bands at 17 k-points, spin-polarised): 19 to 31 s each on 16 vCPUs (Intel Xeon), summing to 76 s.", "Together these used 66 vCPU-minutes."]}}